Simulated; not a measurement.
{"formula": "Sc2OsTl", "space_group": "P4/mmm", "property": "relaxed structure and formation energy", "method": {"name": "r²SCAN", "program": "our DFT code", "known_error": "On alloys and other crystals with few anions or none in our tests, it missed measured formation enthalpies by 0.05 eV per atom and volumes by 1.5% on average. Its competing phases and elements may have used any of our builds. Put on one zero, their energies agreed within 0.13 meV per atom in nine of ten, but about one magnetic run in fifty ended in another state."}, "notes": ["A learned potential took the relaxation's first steps, and DFT finished it. No distortion of lower symmetry was looked for, except any that an order of spins or orbitals brings, so the crystal may be unstable against one.", "The values with spin–orbit coupling rest on a further run, with no atom moved. All the others leave it out. In our tests on six compounds, our DFT code and VASP differed by 0.01 eV per atom on average in the coupling's effect on the formation energy.", "The hull is built from a list of measured and predicted phases of these elements, in the same method. Most of those were relaxed by a learned potential and then loosely by DFT, which in a few left the potential's cell as it was.", "In our tests the cohesive energies of 22 transition metals missed by 0.4 eV per atom on average, and a compound carries its elements' errors in proportion.", "Without spin–orbit coupling, which lowers free atoms of Tl, Pb, Bi and Po, the cohesive energy is too high.", "The states at the Fermi level are averaged over about 0.1 eV.", "The formation energy is relative to hcp Sc (ferromagnetic in r²SCAN, unlike the real metal; the moments lower that metal by about 40 meV per Sc atom), hcp Os and hcp Tl."], "values": {"formation_energy_eV_per_atom": -0.491, "energy_above_hull_meV_per_atom": 0, "cohesive_energy_eV_per_atom": 5.06, "band_gap_eV": 0.0, "states_at_fermi_level_per_eV_per_atom": 0.31, "unenhanced_sommerfeld_coefficient_mJ_per_K2_per_mol_of_atoms": 0.72, "density_g_per_cm3": 10.19, "volume_Å3_per_atom": 19.74, "magnetic_order": "none", "formation_energy_with_spin_orbit_eV_per_atom": -0.506, "band_gap_with_spin_orbit_eV": 0.0, "states_at_fermi_level_with_spin_orbit_per_eV_per_atom": 0.29, "dimensions_of_bonding": 3, "is_polar": false, "nearest_neighbours_Å": {"Sc–Os": 2.78, "Sc–Tl": 3.15}, "neighbours": {"Sc": "4 Os at 2.78 Å, 5 Sc (1 at 3.04 and 4 at 3.29 Å) and 4 Tl at 3.15 Å", "Os": "8 Sc at 2.78 Å [cube]", "Tl": "8 Sc at 3.15 Å and 4 Tl at 3.29 Å"}, "shortest_distances_of_other_pairs_Å": {"Os–Os": 3.29, "Os–Tl": 3.65}, "lowest_mixture_of_other_formulas": [{"formula": "Sc3Os2Tl", "space_group": "P4/mmm", "share_of_atoms": 0.6, "formation_energy_eV_per_atom": -0.463, "structure_is_from": "Alexandria"}, {"formula": "Sc4OsTl3", "space_group": "P4/mmm", "share_of_atoms": 0.4, "formation_energy_eV_per_atom": -0.419, "structure_is_from": "Alexandria"}], "energy_above_that_mixture_meV_per_atom": -46}, "structure": {"cell": {"a": 3.289, "c": 7.295}, "sites": [["Sc", "2g", 0, 0, 0.2086], ["Os", "1c", 0.5, 0.5, 0], ["Tl", "1d", 0.5, 0.5, 0.5]], "relaxed_in": "r²SCAN", "before_relaxation": {"source": "a calculated one, made by putting other elements into a structure from the Materials Project or the Crystallography Open Database and relaxing it with the learned potential PET-OMat", "space_group": "P4/mmm", "cell": {"a": 3.302, "c": 7.376}, "sites": [["Sc", "2g", 0, 0, 0.2083], ["Os", "1c", 0.5, 0.5, 0], ["Tl", "1d", 0.5, 0.5, 0.5]]}}, "notes_on_the_results": {"notes": ["Learned potentials relaxed some other structures of this formula and put them higher, and DFT didn't calculate them. The nearest is in space group Fm-3m, and is estimated to lie about 160 meV per atom higher.", "The relaxed crystal is itself among the listed phases, one from Alexandria.", "No lower state came from starting with parallel spins."]}, "run_times": {"relaxation_and_ground_state": ["The learned potential PET-MAD, first guess at the structure, which DFT may not use (4 atoms): 12 s on 4 vCPUs (AMD EPYC).", "Our DFT code, r²SCAN single point, 4 runs (4 atoms): from 6 s (384 k-points, light settings) to 9 s (384 k-points, spin-polarised, light settings) on 4 vCPUs (Intel Xeon), summing to 32 s.", "Our DFT code, r²SCAN relaxation (4 atoms, 486 k-points, 5 steps): 11 s on 4 vCPUs (Intel Xeon).", "Our DFT code, r²SCAN relaxation (4 atoms, 2,700 k-points, 5 steps): 14 s on 16 vCPUs (Intel Xeon).", "Our DFT code, r²SCAN single point with band energies (4 atoms, 576 k-points, bands at 256 k-points): 15 s on 4 vCPUs (Intel Xeon).", "Our DFT code, r²SCAN single point with density of states (4 atoms, 2,000 k-points): 18 s on 4 vCPUs (Intel Xeon).", "Our DFT code, r²SCAN+SOC single point with density of states (4 atoms, 2,000 k-points): 16 s on 16 vCPUs (Intel Xeon).", "Together these used 14 vCPU-minutes."]}}